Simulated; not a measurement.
{"formula": "Rb2LiCoH6", "space_group": "P-3m1", "property": "electric field gradients and quadrupole couplings", "method": {"name": "r²SCAN", "program": "dft", "known_error": "In our tests on 74 crystals, 83 quadrupole couplings of various elements lay typically 10% from the measured ones, and within 25% four times in five, though small ones can be far off."}, "notes": ["The gradients are for atoms at rest. Vzz is the tensor's principal value of largest size. A coupling is the size of eQVzz/h, for the isotope's tabulated quadrupole moment Q (Stone, IAEA, INDC(NDS)-0833, 2021).", "Our tests had no ²H.", "The remaining notes are on the crystal's structure and ground state.", "The gap in r²SCAN is typically 20 to 30% too narrow, by our tests."], "values": {"sites": {"Rb": {"Vzz_1e21_V_per_m2": 5.12, "asymmetry": 0.0, "isotope": "87Rb", "quadrupole_coupling_size_MHz": 16.5, "highest_NQR_line_MHz": 8.26}, "Li": {"Vzz_1e21_V_per_m2": -0.34, "asymmetry": 0.0, "isotope": "7Li", "quadrupole_coupling_size_MHz": 0.33, "highest_NQR_line_MHz": 0.165}, "Co": {"Vzz_1e21_V_per_m2": 0.64, "asymmetry": 0.0, "Vzz_axis": "along c", "isotope": "59Co", "quadrupole_coupling_size_MHz": 6.53, "highest_NQR_line_MHz": 1.4}, "H": {"Vzz_1e21_V_per_m2": 0.95, "asymmetry": 0.19, "isotope": "2H", "quadrupole_coupling_size_MHz": 0.066, "highest_NQR_line_MHz": 0.053}}}, "structure": {"cell": {"a": 5.834, "c": 4.711}, "sites": [["Rb", "2d", "1/3", "2/3", 0.2555], ["Li", "1a", 0, 0, 0], ["Co", "1b", 0, 0, 0.5], ["H", "6i", 0.1261, 0.8739, 0.6907]], "relaxed_in": "r²SCAN", "starting_structure": "a calculated one, made by putting other elements into a structure from the Materials Project or the Crystallography Open Database and relaxing it with the learned potential PET-OMat"}, "ground_state": {"method": "r²SCAN", "program": "dft", "energy_above_hull_meV_per_atom": 0, "magnetic_order": "none"}, "notes_on_the_results": {"notes": ["By Löwdin's projections, Co's d orbitals hold 7.95 electrons, and dxy + dx²−y² − (dxz + dyz)/2 − dz² is +0.03, with z along the axis of Vzz. These counts move charge from anions to cations, so they compare only between sites with like neighbours, and to about 0.03 electron. A positive imbalance makes Vzz more positive, but uneven p orbitals, which aren't counted, often outweigh it."]}, "run_times": {"this_property": ["r²SCAN single point with electric field gradients (10 atoms, 384 k-points): 9 s on 4 vCPUs (Intel Xeon).", "r²SCAN single point (10 atoms, 384 k-points): 11 s on 4 vCPUs (Intel Xeon).", "Together these used 80 vCPU-seconds."]}}